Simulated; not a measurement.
{"formula": "CdF2", "space_group": "Fm-3m", "property": "phonon spectrum", "method": {"name": "harmonic phonons by finite displacements in r²SCAN", "program": "Our DFT code for the forces and phonopy 4.13 for the interpolation, with our own scripts for the force constants and sums", "known_error": "In our tests of r²SCAN on insulators without moments, the highest optical frequency at Γ, without any longitudinal shift, was typically 1.3% from the measured one (91 crystals) and the entropy at 298 K 1.2% (62), with nine in ten within about 6 and 4%, but one soft polar mode was 30% too low."}, "notes": ["The force constants are from frozen waves at 16 distinct wavevectors, on a superlattice that is at least 22 Å across.", "The LO–TO splitting is from Born charges and ε∞ found by perturbation theory in our DFT code with r²SCAN.", "The optical frequencies at Γ are without the shift of the longitudinal modes.", "The sums over the modes are given whether or not the crystal survives to each temperature, and leave out anharmonicity and thermal expansion.", "An instability between the calculated wavevectors could be missed, as could a weak one to a uniform strain.", "The Debye temperature is that of a Debye spectrum with the same mean frequency, and can lie far from the usual one, which rests on the sound waves.", "The dispersion's lines are in the reciprocal axes of the conventional cell, and run from Γ up to the wave that doubles the primitive cell. A point with * is interpolated, which is least sure for the lowest branches, and can make a real mode imaginary. At ζ = 0 the longitudinal modes have their shift for that direction.", "The remaining notes are on the crystal's structure and ground state.", "The gap of a halide in r²SCAN is typically 25 to 35% too narrow, by our tests."], "structure": {"cell": {"a": 5.389}, "sites": [["Cd", "4a", 0, 0, 0], ["F", "8c", 0.25, 0.25, 0.25]], "relaxed_in": "r²SCAN", "starting_structure": "a measured one from the Crystallography Open Database"}, "values": {"has_imaginary_modes": false, "highest_frequency_cm-1": 407, "optical_frequencies_at_gamma_cm-1": [224, 224, 224, 313, 313, 313], "highest_longitudinal_frequency_at_gamma_cm-1": 388, "frequencies_at_zone_boundary_cm-1": {"L": [88, 88, 181, 260, 260, 286, 286, 303, 353], "X": [105, 110, 110, 146, 146, 195, 355, 355, 407]}, "dispersion_cm-1": {"(ζ, 0, 0)": {"ζ = 0": [0, 0, 0, 224, 224, 313, 313, 313, 388], "ζ = 1/4*": [30, 30, 81, 216, 216, 294, 321, 321, 390], "ζ = 1/2*": [60, 60, 146, 194, 194, 240, 336, 336, 395], "ζ = 3/4*": [90, 90, 159, 166, 166, 183, 350, 350, 403], "ζ = 1": [105, 110, 110, 146, 146, 195, 355, 355, 407]}, "(ζ, ζ, 0)": {"ζ = 0": [0, 0, 0, 224, 224, 313, 313, 313, 388], "ζ = 1/4*": [45, 59, 101, 208, 246, 296, 308, 320, 382], "ζ = 1/2*": [90, 99, 157, 175, 247, 277, 296, 332, 381], "ζ = 3/4*": [105, 117, 140, 175, 182, 206, 339, 347, 398], "ζ = 1": [105, 110, 110, 146, 146, 195, 355, 355, 407]}, "(ζ, ζ, ζ)": {"ζ = 0": [0, 0, 0, 224, 224, 313, 313, 313, 388], "ζ = 1/8*": [35, 35, 63, 228, 228, 311, 311, 312, 383], "ζ = 1/4*": [64, 64, 120, 238, 238, 304, 304, 307, 374], "ζ = 3/8*": [82, 82, 164, 251, 251, 294, 294, 305, 359], "ζ = 1/2": [88, 88, 181, 260, 260, 286, 286, 303, 353]}}, "density_of_states": {"bin_width_cm-1": 25, "percent_of_modes": [0, 1, 3, 9, 9, 5, 11, 8, 6, 6, 5, 6, 8, 9, 5, 9, 1]}, "mean_frequency_cm-1": 225, "mean_frequency_by_element_cm-1": {"Cd": 133, "F": 271}, "debye_temperature_of_the_mean_frequency_K": 432, "widest_gap_cm-1": 0, "zero_point_energy_meV_per_atom": 41.8, "vibrational_free_energy_meV_per_atom": {"50 K": 42, "100 K": 39, "200 K": 25, "298 K": 1, "600 K": -113, "1000 K": -323}, "vibrational_entropy_J_per_K_mol_atoms": {"50 K": 2.1, "100 K": 7.8, "200 K": 19.0, "298 K": 27.5, "600 K": 43.9, "1000 K": 56.4}, "isochoric_heat_capacity_J_per_K_mol_atoms": {"50 K": 4.8, "100 K": 12.1, "200 K": 19.7, "298 K": 22.3, "600 K": 24.2, "1000 K": 24.7}, "isochoric_specific_heat_at_298_K_J_per_g_K": 0.445, "mean_on_site_force_constant_N_per_m": {"Cd": 141, "F": 91}, "rms_displacement_along_one_axis_at_298_K_Å": {"Cd": 0.083, "F": 0.103}, "rms_displacement_along_one_axis_at_0_K_Å": {"Cd": 0.037, "F": 0.062}}, "measured": ["The measured highest Raman-active phonon that isn't an LO mode is 315 cm⁻¹, by Raman scattering, on a crystal (Krishnamurthy and Soots, Canadian Journal of Physics, 1970).", "A measured frequency includes anharmonicity, which a harmonic one leaves out, and a mode that the measurement doesn't see can lie higher.", "Measured: Debye temperature 317 K (CaF2 type, 298 K, diffraction, X-ray Debye-Waller factors).", "Measured: Debye temperature 322.7 K (fluorite, 295 K, from elastic constants, Hill average of single-crystal constants, ultrasonic pulse).", "Measured: Debye temperature 328 K.", "Measured: heat capacity 66.99 J/(mol K) (fluorite, 295 K).", "Measured: heat capacity 66.9 J/(mol K) (298.15 K).", "Measured: standard entropy 77.4 J/(mol K) (single crystal, 298 K).", "Measured: standard entropy 77 J/(mol K) (298 K).", "Measured: zone-centre LO phonon 404 cm⁻¹ (fluorite, 298 K).", "Measured: zone-centre LO phonon 403 cm⁻¹ (fluorite, 80 K)."], "ground_state": {"method": "r²SCAN", "program": "our DFT code", "energy_above_hull_meV_per_atom": 0, "magnetic_order": "none"}, "notes_on_the_results": {"notes": ["The zone's boundary is listed only where a wave doubles the cell. The softest mode there has 92% of its kinetic energy on Cd, and moves the atoms mostly across the wavevector. Cd moves furthest.", "The spectrum has no gap wider than 6 cm⁻¹.", "The remaining notes are on the crystal's structure and ground state.", "Only estimates put some other structures of this formula higher, so one may still be lower. They rest on stored DFT results in our DFT code's r²SCAN+rVV10 and VASP's r²SCAN+D4, shifted by a fit to the scale of our DFT code's r²SCAN. Only the shift depends on structures that a learned potential relaxed."]}, "run_times": {"this_property": ["Our DFT code, r²SCAN single point, 41 runs: from 4 s (3 atoms, 6×6×6 k-mesh) to 26 s (18 atoms, 36 k-points) on 4 vCPUs (AMD EPYC), summing to 10 min.", "Our DFT code, r²SCAN DFPT permittivity and Born charges with their ground state (3 atoms, 6×6×6 k-mesh, further k-points of its own for the field's response): 8 s on 4 vCPUs (AMD EPYC).", "phonopy, phonon spectrum and thermal properties from given force constants (3 atoms): 2 s on 4 vCPUs (AMD EPYC).", "phonopy, phonon density of states from given force constants (3 atoms): 5 s on 4 vCPUs (AMD EPYC).", "phonopy, phonon dispersion from given force constants (3 atoms): 2 s on 4 vCPUs (AMD EPYC).", "Together these used 43 vCPU-minutes."]}}